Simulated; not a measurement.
{"formula": "MgIn4Sn5", "space_group": "P4/mmm", "property": "plasma frequency and Fermi velocity", "method": {"name": "r²SCAN", "program": "The DFT code and BoltzTraP2 26.3.1", "known_error": "In our tests on 28 metals, its plasma frequencies missed the measured ones by 13% in the median and were mostly too high, most of all in the magnets Fe and FeSn, at 1.7 and 2.6 times the measured."}, "notes": ["BoltzTraP2 interpolated the bands from 3570 irreducible k-points. The sums over the Fermi surface are at 300 K, without spin–orbit coupling. The plasma frequency is Drude's, unscreened. All electrons are taken to have one mean free path λ, which isn't calculated. Correlations that make electrons heavier are left out.", "The remaining notes are on the crystal's structure and ground state.", "r²SCAN puts grey tin, the reference for Sn, about 0.1 eV per atom too far below white tin, the metal (against the real difference in Mehl et al., arXiv:2010.07168). So a metal's formation energy can be about 0.1 eV too high for each Sn atom, as our fit to measured intermetallics also finds, with a wide scatter. That changes its energy above the hull only where elemental Sn is a competing phase."], "values": {"plasma_frequency_eV": 8.75, "rms_fermi_velocity_1e5_m_per_s": 12.6, "resistivity_times_mean_free_path_1e-16_ohm_m2": 8.45, "lowest_plasma_frequency_eV": 8.45, "highest_plasma_frequency_eV": 9.32, "resistivity_times_mean_free_path_along_best_axis_1e-16_ohm_m2": 7.7, "resistivity_times_mean_free_path_along_worst_axis_1e-16_ohm_m2": 8.88}, "structure": {"cell": {"a": 4.048, "c": 16.014}, "sites": [["Mg", "1a", 0, 0, 0], ["In", "2g", 0, 0, 0.1949], ["In", "2g", 0, 0, 0.3974], ["Sn", "1d", 0.5, 0.5, 0.5], ["Sn", "2h", 0.5, 0.5, 0.0956], ["Sn", "2h", 0.5, 0.5, 0.2952]], "relaxed_in": "r²SCAN", "starting_structure": "a calculated one from the Alexandria database"}, "ground_state": {"method": "r²SCAN", "program": "dft", "energy_above_hull_meV_per_atom": 135, "magnetic_order": "none"}, "notes_on_the_results": {"notes": ["The plasma frequency is 8.45 eV in the ab plane and 9.32 along c, with a root mean square of 8.75. On their own k-mesh, these sums have 0.48 states per eV and atom at the Fermi level.", "The resistivity times λ is 8.88 × 10⁻¹⁶ Ω m² in the ab plane and 7.70 along c, with a harmonic mean of 8.45."]}, "run_times": {"this_property": ["r²SCAN single point with band energies (10 atoms, 196 k-points, bands at 40 k-points): 15 s on 4 vCPUs (AMD EPYC).", "r²SCAN single point with band energies, 11 runs (10 atoms, 196 k-points): from 9 s (bands at 90 k-points) to 57 s (bands at 1,785 k-points) on 16 vCPUs, summing to 4.5 min.", "BoltzTraP2, band interpolation and Boltzmann transport, 5 runs (10 atoms, 12 bands): from 16 s (207 irreducible k-points) to 27 s (40 irreducible k-points) on 4 vCPUs (AMD EPYC), summing to 1.9 min.", "BoltzTraP2, band interpolation and Boltzmann transport (10 atoms, 12 bands, 3,570 irreducible k-points): 74 s on 32 vCPUs (AMD EPYC).", "Together these used 2.0 vCPU-hours."]}}